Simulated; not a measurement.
{"material": "amorphous SiO₂/largely crystalline HfO₂ with an oxide layer of Pb", "family": "dipole layers between amorphous silica and largely crystalline hafnia", "design": {"dopant": "Pb", "codopant": null, "share": 50}, "added_cations_1e14_per_cm2": {"Pb": 7.26}, "method": "Learned potentials made this structure. NEP89 quenched the two films, and PET-MAD relaxed them, and then, with every mass set to 25 u, melted the middle of the stack at 5000 K, held it at 3200 K for 4.5 ps, cooled it to 1400 K in 9 ps and then to 100 K, and relaxed it. r²SCAN at 500 eV (PAW, Γ point, dipole correction) then relaxed it for up to 12 steps, towards 0.12 eV/Å. Atoms tagged 0 stayed where the potentials put them, and those tagged 2 moved as one body. The undoped stacks' and crystalline oxides' values were calculated beforehand in the DFT code, with the same PAW files. A threshold shift is the vacuum step of a blank, which is the same stack with a layer of HfO₂, less this stack's.", "check_against_measurements": "This method missed its check: for six elements, differences between mean shifts were 0.32 V off, where 0.25 was allowed and predicting no change gives 0.44. That supports a large change's direction, and not its size. The other quantities are unchecked. No measured shift was compared for Pb.", "limits": "There is no silicon channel, gate metal or fixed charge, and the layer was put at the interface by hand. The potentials have no explicit long-range electrostatics. PET-MAD's energies favour large dipoles more than r²SCAN's do, so it probably exaggerates differences between layers. The slab's free faces can set its gap. The melt's height is fixed by an assumed volume for each oxide, which the added thickness mostly repeats.", "note": "This is one small glass. Its step scatters from glass to glass by 0.6 to 1.2 V, depending on the layer, so only the mean of many is a prediction. A state's shares are as the DFT code divides it among the atoms, and another division would give other shares.", "zero_of_the_shifts": "The blank only adds HfO₂ to HfO₂, which should shift nothing, yet its vacuum step lies 0.26 ± 0.05 V from that of the stack with no layer, for an unknown cause. So the zero of these shifts is unsure by about that much, and those from the blank were mostly more negative than the measured ones.", "threshold_shift_of_all_cells_V": {"mean": -0.876, "standard_error": 0.071, "cells": 128, "mean_from_the_stack_with_no_layer": -0.611}, "r2SCAN": {"vacuum_step_hafnia_less_silica_eV": -0.708, "slab_gap_eV": 3.193, "highest_filled_state_shares": {"O": 0.69, "Si": 0.02, "Hf": 0.02, "Pb": 0.28}, "lowest_empty_state_shares": {"O": 0.37, "Si": 0.01, "Hf": 0.03, "Pb": 0.59}, "threshold_shift_V": -0.932, "largest_force_left_eV_per_angstrom": 0.391, "dopants": {"Pb": {"effective_coordination_number": 3.36, "oxygen_bond_angstrom": 2.325, "share_of_its_oxygens_on_Si": 0.26, "share_of_its_oxygens_on_Hf": 0.7}}, "Si_O_Si_bridges": 45, "oxygens_on_one_Si": 6, "O_O_bonds": 0}, "HSE06_on_that_structure": {"vacuum_step_hafnia_less_silica_eV": -0.754, "slab_gap_eV": 3.876}, "structure_from_the_learned_potentials": {"cell_angstrom": [10.5, 10.5, 30.0], "elements": "O O Si O Si O Si O O O O Si O Si O O Si O O O O O O Si O O O O Si O O O Si Si Si O O Si O O Si O Si O O Si Si O O Si O Si Si O Si Si O O O O O O O O O O O Si O O Si Si O O Hf Hf O O O Hf Hf O O O O Hf Hf O Hf O Hf Hf O O O O O O O Hf Hf O O O O O O O O O Hf Hf O O O Hf Hf O O Hf O Hf O O O O Hf O Hf Hf O Hf Hf O O O O O Hf O Hf O O O O Pb Pb O O Pb O Pb O O Pb O Pb Pb O Pb", "tags": "0000110011101101010100000011000010000101101100111010111101000110010010101112212211121221222121112122111121111221121212222122211122211222121212211111111111111111", "positions_angstrom": [[2.664, 7.051, 7.682], [5.564, 3.476, 8.154], [6.219, 0.589, 7.183], [2.446, 10.055, 9.093], [4.227, 4.205, 11.956], [8.82, 0.951, 10.44], [6.163, 3.412, 6.653], [1.375, 8.033, 5.649], [7.294, 2.05, 13.667], [6.749, 6.542, 10.236], [8.221, 9.332, 11.846], [8.824, 4.387, 7.471], [5.19, 3.352, 12.939], [6.605, 9.617, 11.93], [7.292, 1.156, 8.296], [0.73, 5.451, 11.063], [5.41, 6.345, 6.16], [4.152, 7.184, 9.979], [6.736, 7.254, 5.85], [0.196, 9.807, 10.462], [0.376, 8.959, 7.901], [8.032, 5.595, 8.151], [9.531, 3.603, 8.711], [0.558, 3.048, 8.733], [3.46, 4.846, 8.732], [6.916, 9.828, 6.449], [6.154, 10.282, 13.345], [6.318, 0.009, 10.589], [0.179, 8.973, 6.302], [4.008, 6.889, 5.466], [3.392, 2.081, 8.754], [5.607, 4.732, 5.836], [1.111, 3.983, 11.628], [7.649, 8.38, 6.641], [3.836, 6.4, 8.609], [9.908, 4.815, 6.33], [5.872, 1.86, 6.186], [9.464, 10.338, 11.416], [5.21, 6.528, 7.758], [1.41, 7.697, 9.939], [6.766, 3.095, 12.471], [7.77, 8.082, 8.251], [5.384, 6.925, 11.002], [9.339, 6.974, 10.126], [9.162, 8.438, 6.003], [3.307, 0.58, 8.131], [7.996, 6.804, 9.225], [10.225, 0.285, 12.772], [0.088, 3.628, 12.82], [0.934, 4.253, 6.225], [2.641, 4.094, 12.271], [4.21, 3.451, 9.017], [7.285, 1.205, 9.985], [5.7, 8.257, 11.869], [1.12, 9.153, 9.29], [6.518, 0.838, 14.581], [0.987, 2.714, 5.603], [4.519, 3.495, 10.564], [1.383, 4.032, 7.754], [1.86, 5.415, 5.592], [4.829, 0.07, 7.879], [1.09, 3.026, 10.282], [6.882, 2.475, 10.943], [2.594, 0.757, 6.676], [7.766, 3.491, 6.672], [7.557, 4.455, 12.58], [0.278, 0.039, 5.796], [2.464, 6.873, 6.062], [4.782, 5.754, 11.981], [0.528, 1.597, 7.985], [0.294, 6.99, 10.899], [1.073, 1.298, 6.455], [3.915, 10.241, 18.044], [2.868, 7.925, 18.923], [3.703, 4.967, 20.429], [2.558, 8.641, 24.114], [1.088, 8.644, 22.72], [0.339, 7.902, 20.022], [9.059, 8.652, 22.513], [2.56, 1.639, 24.113], [4.229, 8.679, 20.194], [7.499, 2.047, 19.765], [2.031, 6.809, 16.65], [1.413, 10.392, 24.534], [5.125, 3.379, 20.854], [2.559, 5.137, 24.111], [10.476, 3.39, 22.998], [4.886, 2.096, 18.508], [7.813, 5.142, 24.098], [3.857, 6.89, 24.484], [5.222, 6.891, 23.008], [9.301, 1.674, 20.404], [3.856, 10.39, 24.489], [4.755, 4.997, 18.747], [10.354, 3.297, 20.726], [4.83, 5.352, 16.143], [9.059, 1.641, 22.516], [7.268, 6.539, 16.418], [1.091, 5.14, 22.715], [5.22, 10.391, 23.011], [1.137, 3.294, 18.97], [9.172, 4.427, 15.321], [5.804, 8.214, 18.971], [0.028, 4.645, 17.95], [3.805, 8.645, 22.528], [7.56, 3.358, 17.371], [7.252, 5.457, 18.805], [1.931, 5.308, 19.527], [7.629, 0.307, 15.61], [6.335, 8.642, 22.715], [5.223, 3.39, 23.008], [6.37, 3.519, 18.934], [2.66, 3.033, 20.278], [6.337, 1.639, 22.721], [0.314, 7.735, 12.331], [10.478, 6.891, 22.997], [5.728, 6.545, 17.789], [9.11, 6.894, 24.466], [6.666, 10.389, 24.533], [7.812, 8.642, 24.1], [9.063, 5.143, 22.513], [8.626, 5.078, 17.181], [1.412, 3.391, 24.535], [9.108, 10.394, 24.476], [3.809, 1.638, 22.527], [10.094, 10.394, 20.939], [0.98, 6.736, 18.429], [4.604, 6.812, 20.908], [7.814, 1.64, 24.104], [10.474, 10.394, 23.001], [3.857, 3.387, 24.484], [0.875, 9.848, 19.486], [3.995, 1.511, 20.326], [6.337, 5.142, 22.714], [6.668, 3.395, 24.529], [1.415, 6.888, 24.529], [0.27, 1.398, 18.928], [9.107, 3.393, 24.469], [3.014, 8.728, 16.938], [3.809, 5.137, 22.528], [3.72, 1.271, 16.781], [1.091, 1.642, 22.719], [6.668, 6.893, 24.528], [5.185, 10.416, 20.85], [8.806, 9.667, 18.537], [9.593, 2.291, 14.681], [9.232, 5.54, 13.413], [5.208, 1.334, 15.408], [2.702, 10.352, 15.766], [8.466, 7.924, 20.047], [4.792, 7.956, 16.403], [2.75, 4.808, 15.834], [9.554, 6.946, 17.757], [2.38, 2.738, 17.315], [1.529, 9.5, 12.857], [2.602, 10.421, 20.3], [5.797, 6.742, 14.718], [6.802, 0.108, 17.962], [0.966, 9.048, 17.618], [9.468, 8.83, 16.538]]}, "structure_after_r2SCAN": {"cell_angstrom": [10.5, 10.5, 30.0], "elements": "O O Si O Si O Si O O O O Si O Si O O Si O O O O O O Si O O O O Si O O O Si Si Si O O Si O O Si O Si O O Si Si O O Si O Si Si O Si Si O O O O O O O O O O O Si O O Si Si O O Hf Hf O O O Hf Hf O O O O Hf Hf O Hf O Hf Hf O O O O O O O Hf Hf O O O O O O O O O Hf Hf O O O Hf Hf O O Hf O Hf O O O O Hf O Hf Hf O Hf Hf O O O O O Hf O Hf O O O O Pb Pb O O Pb O Pb O O Pb O Pb Pb O Pb", "tags": "0000110011101101010100000011000010000101101100111010111101000110010010101112212211121221222121112122111121111221121212222122211122211222121212211111111111111111", "positions_angstrom": [[2.664, 7.051, 7.682], [5.564, 3.476, 8.154], [6.219, 0.589, 7.183], [2.446, 10.055, 9.093], [4.308, 4.154, 11.926], [8.84, 0.896, 10.437], [6.163, 3.412, 6.653], [1.375, 8.033, 5.649], [7.259, 1.888, 13.689], [6.773, 6.477, 10.202], [8.203, 9.266, 11.786], [8.824, 4.387, 7.471], [5.224, 3.284, 12.929], [6.591, 9.543, 11.792], [7.292, 1.156, 8.296], [0.821, 5.4, 10.909], [5.41, 6.345, 6.16], [4.156, 7.14, 9.992], [6.736, 7.254, 5.85], [0.212, 9.782, 10.482], [0.376, 8.959, 7.901], [8.032, 5.595, 8.151], [9.531, 3.603, 8.711], [0.558, 3.048, 8.733], [3.46, 4.846, 8.732], [6.916, 9.828, 6.449], [6.0, 10.245, 13.108], [6.337, -0.073, 10.449], [0.179, 8.973, 6.302], [4.008, 6.889, 5.466], [3.392, 2.081, 8.754], [5.607, 4.732, 5.836], [1.207, 3.952, 11.533], [7.649, 8.38, 6.641], [3.836, 6.4, 8.609], [9.908, 4.815, 6.33], [5.872, 1.86, 6.186], [9.464, 10.285, 11.435], [5.21, 6.528, 7.758], [1.428, 7.697, 9.932], [6.826, 2.988, 12.53], [7.77, 8.082, 8.251], [5.416, 6.855, 10.97], [9.369, 6.956, 10.1], [9.162, 8.438, 6.003], [3.307, 0.58, 8.131], [8.021, 6.798, 9.218], [10.189, 0.134, 12.826], [0.22, 3.493, 12.675], [0.934, 4.253, 6.225], [2.724, 4.093, 12.208], [4.21, 3.451, 9.017], [7.312, 1.165, 9.975], [5.725, 8.175, 11.814], [1.122, 9.149, 9.296], [6.399, 0.641, 14.409], [0.987, 2.714, 5.603], [4.606, 3.463, 10.536], [1.383, 4.032, 7.754], [1.86, 5.415, 5.592], [4.829, 0.07, 7.879], [1.194, 2.971, 10.215], [6.918, 2.394, 10.988], [2.594, 0.757, 6.676], [7.766, 3.491, 6.672], [7.595, 4.362, 12.696], [0.278, 0.039, 5.796], [2.464, 6.873, 6.062], [4.865, 5.695, 11.978], [0.528, 1.597, 7.985], [0.326, 6.932, 10.876], [1.073, 1.298, 6.455], [3.559, 9.516, 18.018], [3.066, 6.988, 18.659], [4.078, 3.693, 20.035], [2.984, 7.356, 23.719], [1.514, 7.359, 22.326], [0.675, 6.76, 19.66], [9.484, 7.367, 22.118], [2.986, 0.354, 23.718], [4.481, 7.457, 20.021], [7.825, 0.838, 19.339], [2.402, 5.862, 16.352], [1.838, 9.107, 24.14], [5.495, 2.12, 20.434], [2.985, 3.852, 23.716], [10.902, 2.105, 22.603], [5.22, 0.917, 18.084], [8.238, 3.857, 23.703], [4.283, 5.604, 24.089], [5.648, 5.606, 22.613], [9.632, 0.325, 19.945], [4.282, 9.105, 24.094], [5.024, 3.749, 18.284], [10.631, 2.012, 20.364], [5.185, 4.688, 15.74], [9.485, 0.356, 22.121], [7.55, 5.764, 16.345], [1.517, 3.854, 22.32], [5.646, 9.106, 22.616], [1.38, 2.259, 18.73], [9.347, 3.697, 15.198], [6.025, 7.143, 18.736], [0.236, 3.719, 17.845], [4.23, 7.36, 22.133], [8.009, 2.328, 17.027], [7.454, 4.332, 18.554], [2.308, 4.186, 19.195], [7.44, -0.086, 15.387], [6.76, 7.357, 22.32], [5.649, 2.105, 22.613], [6.713, 2.333, 18.559], [2.989, 1.812, 19.88], [6.762, 0.354, 22.326], [0.344, 7.604, 12.334], [10.903, 5.606, 22.602], [5.945, 5.488, 17.544], [9.535, 5.609, 24.071], [7.092, 9.104, 24.138], [8.237, 7.357, 23.705], [9.488, 3.858, 22.118], [8.894, 4.269, 17.034], [1.838, 2.106, 24.14], [9.533, 9.109, 24.081], [4.234, 0.353, 22.132], [10.559, 9.138, 20.557], [1.315, 5.635, 18.101], [4.947, 5.532, 20.491], [8.24, 0.355, 23.709], [10.9, 9.109, 22.606], [4.282, 2.102, 24.089], [1.467, 8.72, 19.183], [4.26, 0.219, 19.932], [6.762, 3.857, 22.319], [7.093, 2.11, 24.134], [1.84, 5.603, 24.134], [0.73, 0.225, 18.594], [9.533, 2.108, 24.074], [3.23, 7.82, 16.652], [4.234, 3.852, 22.133], [3.768, 0.473, 16.551], [1.516, 0.357, 22.324], [7.094, 5.608, 24.133], [5.591, 9.202, 20.419], [8.977, 8.849, 18.438], [9.284, 1.396, 15.323], [9.52, 5.072, 13.532], [5.047, 1.118, 15.156], [3.035, 9.425, 15.448], [8.871, 6.942, 19.812], [5.083, 7.231, 16.314], [3.19, 3.903, 15.413], [9.931, 6.051, 17.356], [2.485, 1.885, 16.957], [1.551, 9.4, 12.815], [2.995, 9.111, 20.4], [6.231, 6.256, 14.525], [6.803, -1.181, 17.802], [1.205, 8.067, 17.268], [9.685, 8.038, 16.399]]}, "run_times": ["melt and quench of 2 cells with the learned potential PET-MAD, 64 runs (160 atoms): 1,930 to 5,071 s each on 4 vCPUs (AMD EPYC, Intel Xeon).", "r²SCAN relaxation, 128 runs (160 atoms): 90 to 915 s each on 16 vCPUs (AMD EPYC, Intel Xeon).", "HSE06 single point, 4 runs (160 atoms): 415 to 471 s each on 16 vCPUs (AMD EPYC)."]}